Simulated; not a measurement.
{"formula": "SrYCuTe3", "space_group": "Cmcm", "property": "Seebeck coefficient against doping and temperature", "of": {"carriers": "electrons"}, "method": {"name": "Boltzmann equation at a constant relaxation time, on HSE06's bands with spin–orbit coupling, as our own script fitted them to its levels and r²SCAN's", "program": "The DFT code and BoltzTraP2 26.3.1", "known_error": "In our tests on 16 doped crystals with gaps under 1 eV in r²SCAN, it missed 66 measured coefficients by 20 μV/K in the median, and nine in ten by under 70. Our checks add no k-points between the lines that a note describes, so a value can occasionally be off by several times what they show, above all where many bands cross near an edge, as in a supercell."}, "notes": ["Each mass is that of one parabolic band with as many electrons and the same conductivity or Seebeck coefficient. Those are of the electrons alone, and count the undoped crystal's own among them.", "The values without an axis are for grains of all orientations side by side.", "While one sign of carrier conducts, the coefficient depends on how the relaxation time changes with energy, and not on its length. The second set of values has scattering in proportion to the density of states, which in doped crystals missed measurements by more, nearly always falling short, and sometimes had the wrong sign.", "The highest power factor is sought among the dopings of 10¹⁷ to 10²¹ per cm³ that give the coefficient the carriers' own sign, and leave the Fermi level within 0.5 eV of the gap.", "Doping only moves the Fermi level in the static crystal's bands, which is crude at 10²¹ per cm³. Phonon drag and polarons are left out, and whether the crystal can be so doped or so heated isn't calculated.", "The remaining notes are on the crystal's structure and ground state.", "r²SCAN+rVV10 puts Cu's and Ag's filled d levels too high, so such a compound's gap is typically 0.6 to 1.1 eV too narrow, and can close.", "With spin–orbit coupling a gap in r²SCAN+rVV10 is usually too narrow, so it needn't be nearer the real one than the gap without."], "caution": "Some of these results are doubtful; see the notes after them.", "values": {"net_doping_per_cm3": [1e+18, 1e+19, 1e+20, 1e+21], "seebeck_coefficient_microvolt_per_K": {"300 K": [-420, -228, -75, null], "600 K": [-509, -313, -136, null], "900 K": [-547, -367, -182, null]}, "seebeck_coefficient_with_scattering_by_density_of_states_microvolt_per_K": {"300 K": [-378, -188, -47, null], "600 K": [-462, -266, -93, null], "900 K": [-494, -313, -130, null]}, "seebeck_coefficient_by_axis_microvolt_per_K": {"a": {"300 K": [-418, -226, -75, null], "600 K": [-509, -313, -138, null], "900 K": [-556, -371, -187, null]}, "b": {"300 K": [-428, -234, -78, null], "600 K": [-515, -318, -137, null], "900 K": [-547, -366, -176, null]}, "c": {"300 K": [-418, -225, -72, null], "600 K": [-503, -307, -128, null], "900 K": [-515, -356, -170, null]}}, "conductivity_over_relaxation_time_1e18_per_ohm_m_s": {"300 K": [0.058, 0.57, 5.5, null], "600 K": [0.056, 0.56, 5.4, null], "900 K": [0.055, 0.53, 5.1, null]}, "conductivity_over_relaxation_time_by_axis_1e18_per_ohm_m_s": {"a": {"300 K": [0.11, 1.0, 9.9, null], "600 K": [0.1, 1.0, 9.6, null], "900 K": [0.099, 0.97, 9.4, null]}, "b": {"300 K": [0.036, 0.37, 3.8, null], "600 K": [0.037, 0.37, 3.7, null], "900 K": [0.037, 0.36, 3.5, null]}, "c": {"300 K": [0.031, 0.31, 2.9, null], "600 K": [0.029, 0.29, 2.7, null], "900 K": [0.028, 0.27, 2.5, null]}}, "undoped_seebeck_coefficient_microvolt_per_K": {"600 K": 11, "900 K": -15}, "undoped_seebeck_coefficient_with_scattering_by_density_of_states_microvolt_per_K": {"600 K": 107, "900 K": -22}, "undoped_seebeck_coefficient_by_axis_microvolt_per_K": {"a": {"600 K": -211, "900 K": -190}, "b": {"600 K": -81, "900 K": -40}, "c": {"600 K": 434, "900 K": 305}}, "undoped_conductivity_over_relaxation_time_1e18_per_ohm_m_s": {"600 K": 0.00026, "900 K": 0.011}, "undoped_conductivity_over_relaxation_time_by_axis_1e18_per_ohm_m_s": {"a": {"600 K": 0.00038, "900 K": 0.017}, "b": {"600 K": 0.00015, "900 K": 0.0072}, "c": {"600 K": 0.00023, "900 K": 0.0096}}, "undoped_carriers_of_each_sign_per_cm3": {"600 K": 2300000000000000.0, "900 K": 1.1e+17}, "fermi_level_above_the_conduction_band_bottom_eV": {"300 K": [-0.06, 0.01, 0.13, null], "600 K": [-0.18, -0.05, 0.11, null], "900 K": [-0.32, -0.13, 0.08, null]}, "conductivity_mass_in_electron_masses": {"300 K": [0.49, 0.49, 0.51, null], "600 K": [0.51, 0.51, 0.53, null], "900 K": [0.53, 0.53, 0.55, null]}, "seebeck_mass_in_electron_masses": {"300 K": [0.57, 0.56, 0.56, null], "600 K": [0.57, 0.57, 0.57, null], "900 K": [0.58, 0.58, 0.59, null]}, "highest_power_factor_over_relaxation_time_1e10_W_per_m_K2_s": {"300 K": 3.6, "600 K": 9.9, "900 K": 18}, "doping_at_that_power_factor_per_cm3": {"300 K": 3e+19, "600 K": 1e+20, "900 K": 2e+20}, "seebeck_coefficient_at_that_power_factor_microvolt_per_K": {"300 K": -136, "600 K": -131, "900 K": -128}, "gap_of_these_bands_eV": 0.97}, "structure": {"cell": {"a": 4.326, "b": 14.418, "c": 11.304}, "sites": [["Sr", "4c", 0, 0.2458, 0.25], ["Y", "4a", 0, 0, 0], ["Cu", "4c", 0, 0.5297, 0.25], ["Te", "4c", 0, 0.9214, 0.25], ["Te", "8f", 0, 0.3587, 0.5659]], "relaxed_in": "r²SCAN+rVV10", "starting_structure": "a calculated one, made by putting other elements into a structure from the Materials Project or the Crystallography Open Database and relaxing it with the learned potential PET-OMat"}, "ground_state": {"method": "r²SCAN+rVV10", "program": "dft", "energy_above_hull_meV_per_atom": 0, "magnetic_order": "none"}, "notes_on_the_results": {"notes": ["The bands are r²SCAN's, corrected by a fit to HSE06's own levels at 36 k-points. Near the edges the fit misses a point that is left out of it by about 3 meV, on average.", "The bands have a gap of 0.97 eV, against a gap of 0.66 eV in r²SCAN with spin–orbit coupling. HSE06 was made self-consistent on a thin k-mesh, which can widen a narrow gap by about 0.05 eV.", "Within 0.3 eV of their bottom, the conduction bands have minima at the zone-boundary point k = (0, 1, 0) (one valley). Here k is in the reciprocal axes of the conventional cell. Valleys with a barrier of under 15 meV between them count as one. Where two bands cross, the interpolation can make the crossing look like a valley.", "The sums count the calculated bands' states within 1.2 eV of the band edges, with BoltzTraP2's limit on the Fermi function's argument (fd._FD_XMAX) set to 60. For the second set, our script finds the mean squared velocity at each energy in bins of 0.005 meV, on up to eight randomly shifted k-meshes.", "BoltzTraP2 interpolated the bands from 212 k-points that symmetry leaves distinct, and misses further points near the edges by about 1 meV. The crystal's lattice planes lie up to 11.3 Å apart, so each k-point near a band edge was put on a line of 12 across the zone, at right angles to those planes. As a check, the sums were repeated with lines of half as many, and with a Fourier series that is smoother from one line to the next, each time with other random shifts. That changes the given tables of Seebeck coefficients and conductivities by 5% or less, with a coefficient's size taken as at least 86 μV/K and at most 500.", "The undoped crystal's own electrons and holes change the coefficient by 10 μV/K or more up to 10¹⁸ per cm³ at 900 K, and the second set's often at heavier doping and lower temperature too. Those values hang on the gap, and on giving electrons and holes the same relaxation time.", "The undoped values hang on the gap, and the coefficient above all on the assumption that electrons and holes have the same relaxation time. At 600 K they hold only for a perfect crystal, since a real one's defects can outnumber so few carriers. At 300 K so few carriers cross the gap that they aren't given.", "A null Seebeck coefficient at one doping is where the Fermi level would lie over 0.5 eV beyond the gap, which wasn't calculated."]}, "run_times": {"this_property": ["r²SCAN single point, 2 runs (12 atoms): 12 s (24 k-points) and 20 s (120 k-points) on 4 vCPUs (AMD EPYC).", "r²SCAN single point with band energies (12 atoms, 80 k-points, bands at 99 k-points): 16 s on 16 vCPUs (Intel Xeon).", "r²SCAN single point with band energies (12 atoms, 80 k-points, bands at 8 k-points): 24 s on 4 vCPUs (AMD EPYC).", "r²SCAN+SOC single point with band energies, 5 runs (12 atoms, 81 k-points): from 18 s (bands at 6 k-points) to 54 s (bands at 70 k-points) on 16 vCPUs, summing to 2.8 min.", "Gaussian-process model of a hybrid's correction to the bands, 3 runs: 1 s each on 4 vCPUs (Intel Xeon), summing to 3 s.", "HSE06+SOC single point with band energies, 3 runs (12 atoms, 12 k-points, light settings): from 68 s (bands at 9 k-points) to 89 s (bands at 12 k-points) on 32 vCPUs (AMD EPYC), summing to 3.9 min.", "r²SCAN+SOC single point with band energies, 2 runs (12 atoms, 81 k-points, bands at 56 k-points): 56 to 62 s each on 16 vCPUs (Intel Xeon).", "BoltzTraP2, band interpolation and Boltzmann transport, 3 runs (12 atoms, 6 bands): from 6 s (185 irreducible k-points) to 10 s (212 irreducible k-points) on 4 vCPUs (Intel Xeon), summing to 23 s.", "BoltzTraP2, band interpolation and search for valleys (12 atoms, 6 bands, 106 irreducible k-points): 4 s on 4 vCPUs (Intel Xeon).", "Together these used 3.5 vCPU-hours."]}}